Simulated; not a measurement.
{"formula": "SrLa3Co8P8", "space_group": "P4/mmm", "property": "magnetocrystalline anisotropy and orbital moments", "method": {"name": "r²SCAN with spin–orbit coupling, in the projected form, by second variation, summed by tetrahedra, without the spins' canting", "program": "dft", "known_error": "On 20 ferromagnetic metals in our tests, given their measured structures and orders, it had the measured easy direction for 16 and the anisotropy constant within a factor of two for 10, but another order can reverse its sign. r²SCAN has no unique form for spins that can tilt. On 60 random magnets with small cells, in the DFT code but with smearing, older PAW data and coarser k-meshes, the spin–orbit part in its multicollinear form, which we trust less, differed from the projected form's by a median of 21%, and had the other sign for 6."}, "notes": ["The anisotropy is for 0 K, and includes the dipolar energy. We haven't tested the orbital moments against measurements.", "An element's sites are numbered as they come in the structure.", "The remaining notes are on the crystal's structure and ground state.", "r²SCAN puts the magnetic metals Cr, Fe and Co too low in energy beside many of their compounds, so one that has been made can seem unstable, most of all where that element is among its competing phases.", "r²SCAN can give a metal moments that are too large, or that the real one lacks, and can choose the wrong order."], "caution": "The crystal's structure or ground state is in some doubt; see the notes after the results.", "structure": {"cell": {"a": 3.804, "c": 22.229}, "sites": [["Sr", "1a", 0, 0, 0], ["La", "1b", 0, 0, 0.5], ["La", "2h", 0.5, 0.5, 0.2532], ["Co", "4i", 0, 0.5, 0.1278], ["Co", "4i", 0, 0.5, 0.376], ["P", "2g", 0, 0, 0.1772], ["P", "2g", 0, 0, 0.3261], ["P", "2h", 0.5, 0.5, 0.0783], ["P", "2h", 0.5, 0.5, 0.4257]], "relaxed_in": "r²SCAN", "starting_structure": "a guess, made by putting other elements into another crystal's structure, and relaxing or resizing it with learned potentials"}, "values": {"anisotropy_constant_MJ_per_m3": -0.67, "anisotropy_energy_meV_per_magnetic_atom": -0.17, "easy_plane_at_right_angles_to": "c", "direction_is_clear_of_the_k_point_error": true, "spin_magnetisation_T": 0.2, "orbital_moments_μB": {"spins along c": {"La1": -0.002, "La2": -0.011, "Co1": 0.012, "Co2": 0.014, "P1": 0.003, "P4": 0.004}, "spins along a": {"La1": -0.005, "La2": 0.002, "Co1": 0.014, "Co2": 0.015, "P1": 0.002, "P4": 0.002}}}, "ground_state": {"method": "r²SCAN", "program": "dft", "energy_above_hull_meV_per_atom": 2, "magnetic_order": "ferromagnetic", "kind_of_order_is_decided_in_this_method": false}, "notes_on_the_results": {"notes": ["Spin–orbit coupling is added to the collinear state by second variation. In r²SCAN the spin moments within atomic spheres are La1 −0.04, La2 0.05, Co1 0.67, Co2 0.71 μB.", "The spins lie in the plane at right angles to c. Along c they cost 0.168 meV per magnetic atom more, so K = −0.67 MJ/m³, to within about 0.02 from the k-points and how they are summed.", "In meV per magnetic atom, the energy along a less that along c is made of −0.156 from spin–orbit coupling in second variation with smearing, −0.009 from removing the smearing and −0.004 from the dipolar fields between the atoms (without a sample's shape). Half the change in each element's spin–orbit energy is Sr −0.003, La −0.062, Co −0.093, P +0.009. That splits what two elements cause together equally between them, and would add up to the first part if second order were exact.", "Orbital moments are means over a site's atoms, projected on orthogonalised (Löwdin) atomic orbitals, in second variation, and positive where parallel to the atom's spin.", "The anisotropy field 2|K|/M would be 8.5 T, but no field, magnetic hardness or energy product is given as a value where μ₀M is under 0.2 T.", "The dipolar part is summed over the spin density of the run without spin–orbit coupling. It leaves out each atom's field on itself, taking an atom to be all the points that lie nearest to it. With touching spheres as the atoms, it would be −0.003 meV per magnetic atom, in place of −0.004.", "In its projected form, r²SCAN sees the spin density only along the direction that is being tested, so a tilt of the spins away from that direction has no exchange field. Symmetry lets the spins cant when they lie along some of these directions. The projected form leaves out the energy of that canting, which can exceed the whole anisotropy, and reverse its sign.", "The finest k-mesh has 1,296 points. The directions' energies are summed on it by tetrahedra, which have no smearing but converge more slowly with the k-mesh. The density, the spin and orbital moments and the elements' shares have a Gaussian smearing of 0.1 eV. The PAW data and the cutoff, of 561 eV, are the defaults of the DFT code.", "The remaining notes are on the crystal's structure and ground state.", "The magnetic order is undecided, since the lowest states are too close to rank with confidence."]}, "run_times": {"this_property": ["r²SCAN single point (20 atoms, 162 k-points, spin-polarised): 20 s on 8 vCPUs (Intel Xeon).", "NumPy and SciPy, dipolar sum over the spin density: 10 s on 8 vCPUs (Intel Xeon).", "r²SCAN single point with force-theorem magnetic anisotropy, continued from the converged state, 2 runs (20 atoms, 162 k-points, spin-polarised): 75 s and 4.1 min (1,296-point k-mesh for the non-self-consistent bands) on 8 vCPUs (Intel Xeon).", "Together these used 47 vCPU-minutes."]}}